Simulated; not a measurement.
{"formula": "Cu2CdSnTe2S2", "space_group": "Fmm2", "property": "point defect", "of": {"defect": "Al on Sn's site"}, "method": {"name": "HSE06 supercell at one k-point, with the atoms held where r²SCAN+rVV10 left them after a search in PBEsol, and corrected for its size", "program": "VASP 6.6.1, with our DFT code for the band gap and the permittivities, and pydefect 0.10.1 for the correction", "known_error": "Only two deep acceptors' levels were checked, which were 0.06 and 0.13 eV deeper than measured; those tests had no host whose gap r²SCAN closes."}, "notes": ["Charges from +1 to −1 were calculated, in a supercell of 48 atoms whose images lie 11.0 Å apart. There, at one mean-value k-point, away from Γ, VASP relaxed eight defect structures with PBEsol, and then, with r²SCAN+rVV10, the best at each charge that the defect held. A relaxation stops, often at its first step in the second functional, once it is predicted to gain under 4 meV more in the first or 8 meV in the second, and that gain is counted. One that runs out of steps may have up to 50 meV left. The size correction (after Kumagai and Oba) uses a static permittivity of 12.0 to 13.9 by axis, from our DFT code's perturbation theory with r²SCAN. That functional gives this crystal a direct gap of only 0.06 eV, so the permittivity is a rough one, from a coarse k-mesh that avoids the points of high symmetry.", "A shallow level's depth isn't the hybrid's own, since the model takes its mass and permittivity from the study in r²SCAN.", "The remaining notes are on the crystal's structure and ground state.", "r²SCAN+rVV10 puts Cu's and Ag's filled d levels too high, so such a compound's gap is typically 0.6 to 1.1 eV too narrow, and can close."], "caution": "Some of these results are doubtful; see the notes after them.", "values": {"host_band_gap_eV": 0.56, "stable_charges": [0, -1], "transition_levels": [{"charges": "0/-1", "above_valence_band_eV": 0.03, "below_conduction_band_eV": 0.53, "kind": "shallow acceptor"}]}, "structure": {"cell": {"a": 8.31, "b": 8.333, "c": 11.581}, "sites": [["Cu", "8b", 0.25, 0.25, 0], ["Cd", "4a", 0, 0, 0.2059], ["Sn", "4a", 0, 0, 0.7189], ["Te", "8c", 0, 0.247, 0.3694], ["S", "8d", 0.2372, 0, 0.5879]], "relaxed_in": "r²SCAN+rVV10", "starting_structure": "a calculated one from the Open Quantum Materials Database"}, "ground_state": {"method": "r²SCAN+rVV10", "program": "our DFT code", "energy_above_hull_meV_per_atom": 58, "magnetic_order": "none"}, "notes_on_the_results": {"notes": ["VASP then ran HSE06 on two of the defect's structures and on the perfect cell, with the atoms held. Those are the states that were stable in r²SCAN or might become so, and the hybrid hasn't tested any other charge. The valence-band top is the perfect cell's highest level, moved by r²SCAN's step from its k-point to the true top, and the gap of 0.6 eV is HSE06's by our DFT code. Spin–orbit coupling is left out, and may narrow that gap by up to a few tenths of an eV.", "As the Fermi level rises through the gap, the defect's charge goes from 0 to −1. (0/−1) is shallow: no deeper state of its hole was found, and a hydrogen-like model with a calculated band mass of 0.37 free-electron masses binds it by roughly 0.03 eV. No positive state was found to be stable in the gap.", "Counting from the valence-band top, the study from r²SCAN+rVV10's energies, in the same gap, has (0/−1) shallow, about 0.03 eV from the valence-band top by a hydrogen-like model.", "At a charge of −1, it has 2 S at 2.29 Å and 2 Te at 2.59 Å, where Sn had 2 S at 2.49 Å and 2 Te at 2.73 Å.", "In HSE06 some of the charge is in a band at a charge of 0, so that state is left out.", "These further numbers aren't settled. A state at a charge of 0 isn't counted, since some of the charge is in a band. If it is counted, then by HSE06's own states, at 0 and −1, (0/−1) lies 0.04 eV above the valence-band top. The energy of so spread a hole depends on the cell. At its one k-point, the perfect crystal's highest filled level lies 0.22 eV below the valence-band top, and the hole gains up to 0.11 eV by exchange with itself.", "With so narrow a gap in r²SCAN the bands are far from parabolic, so the band mass is rough, and so is a shallow level's depth. Only the nearest neighbours are listed, so longer bonds may be left out.", "In r²SCAN+rVV10 the crystal's bands meet or nearly do, so its step to the valence-band top is rough."]}, "run_times": {"this_property": ["Our DFT code, r²SCAN single point, 2 runs (8 atoms): 5 s (4×4×4 k-mesh) and 51 s (432 k-points) on 4 vCPUs.", "Our DFT code, r²SCAN single point with band energies, 4 runs (8 atoms): from 8 s (5×5×5 k-mesh, bands at 4 k-points) to 50 s (245 k-points, bands at 183 k-points) on 4 vCPUs, summing to 96 s.", "Our DFT code, HSE06 single point with band energies, 2 runs (8 atoms, 75 k-points): 56 s (bands at 4 k-points) and 86 s (bands at 2 k-points) on 16 vCPUs.", "Our DFT code, HSE06 single point (8 atoms, 75 k-points): 65 s on 16 vCPUs (Intel Xeon).", "Our DFT code, r²SCAN DFPT permittivity and Born charges with their ground state (8 atoms, 45 k-points): 9.7 min on 4 vCPUs (Intel Xeon Platinum 8488C).", "Our DFT code, r²SCAN DFPT Γ-point phonons with their ground state (8 atoms, 45 k-points): 7.8 min on 16 vCPUs (AMD EPYC).", "pydefect, finite-size charge corrections, 8 runs: 2 to 3 s each on 4 vCPUs, summing to 17 s.", "Its runs, timed or not, include those on the perfect crystal, and the semilocal search for the defect's structures."]}}